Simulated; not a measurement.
{"formula": "Na5Co2O5", "space_group": "C2/c", "property": "effective masses", "method": {"name": "r²SCAN+U without spin–orbit coupling or phonons, as the bare bands' conductivity masses, averaged over each edge's carriers at 300 K", "program": "The DFT code and BoltzTraP2 26.3.1"}, "notes": ["A carrier's mass is the harmonic mean over directions.", "The distance to the next band is the least at one k-point, among the states within 0.1 eV of the edge.", "The moments are held in their order, which a real crystal may have lost at 300 K. Another order, even of nearly the same energy, can halve or double a heavy mass.", "Values are capped at 50 mₑ. A heavier mass is only rough, and the interpolation's noise can make it far too light.", "These masses can depend strongly on the U, and with the same U two codes differed by a quarter in one of our tests. Real carriers in such a crystal may hop as small polarons, which are left out.", "Coordinates of k are in the reciprocal axes of the conventional cell.", "The remaining notes are on the crystal's structure and ground state.", "In our tests on oxides, the gap in r²SCAN with a U missed measured ones by 0.5 eV on average, and was about as often too wide as too narrow.", "r²SCAN+U can choose the wrong magnetic order, or give one to a crystal that really has none."], "caution": "Some of these results are doubtful; see the notes after them.", "structure": {"cell": {"a": 14.818, "b": 8.037, "c": 11.397, "beta": 105.24}, "sites": [["Na", "8f", 0.0125, 0.1104, 0.1243], ["Na", "8f", 0.1054, 0.1695, 0.789], ["Na", "8f", 0.106, 0.4049, 0.3111], ["Na", "8f", 0.162, 0.3322, 0.0374], ["Na", "8f", 0.1983, 0.0927, 0.5162], ["Co", "8f", 0.0509, 0.3637, 0.5567], ["Co", "8f", 0.2362, 0.1215, 0.269], ["O", "8f", 0.0046, 0.179, 0.9103], ["O", "8f", 0.0217, 0.4181, 0.108], ["O", "8f", 0.1255, 0.1122, 0.3093], ["O", "8f", 0.176, 0.3693, 0.5691], ["O", "8f", 0.2225, 0.37, 0.8666]], "relaxed_in": "r²SCAN+U (U = 2.3 eV on Co)", "starting_structure": "a calculated one from the Materials Project"}, "values": {"electron_mass_mₑ": 26, "electron_masses_by_direction_mₑ": {"along a": 14, "along b": 22, "normal to the ab plane": "over 50"}, "electron_density_of_states_mass_mₑ": 14, "effective_density_of_conduction_states_at_300_K_per_cm3": 1.3e+21, "conduction_bottom_at": "near k = (0.77, 0.3, 0.06)", "distance_to_the_next_conduction_band_of_its_spin_eV": 0.0, "hole_mass_mₑ": 6.6, "hole_masses_by_direction_mₑ": {"at 3° from c": 5.2, "along b": 5.7, "at 3° from the normal to the bc plane": 11}, "hole_density_of_states_mass_mₑ": 4.7, "effective_density_of_valence_states_at_300_K_per_cm3": 2.6e+20, "valence_top_at": "Γ", "distance_to_the_next_valence_band_of_its_spin_eV": 0.0}, "ground_state": {"method": "r²SCAN+U", "program": "dft", "energy_above_hull_meV_per_atom": 4, "magnetic_order": "antiferromagnetic"}, "notes_on_the_results": {"notes": ["Electrons, whose edge lies at a point near k = (0.77, 0.3, 0.06): 14.3 mₑ along a, 22.1 along b and 760 normal to the ab plane, with a harmonic mean of 25.8. Their density-of-states mass, with all bands and valleys, is 14.1 mₑ. At the edge's own wavevector, the next band of its spin lies 0.07 eV higher. Among the states within 0.1 eV of the edge, that vertical distance falls to zero.", "HSE06 puts the conduction bottom at zone-boundary point k = (0.5, 0.5, 0), so the electrons' masses may differ from these."], "on_the_method": {"known_error": "We have no test on magnets or on bands as narrow as its electrons' and holes', whose masses depend strongly on the functional and the U, and whose real carriers often hop as small polarons."}}, "run_times": {"this_property": ["r²SCAN+U single point with band energies, 7 runs (48 atoms, 72 k-points, spin-polarised): from 54 s (bands at 1 k-point) to 4.9 min (bands at 266 k-points) on 16 vCPUs (AMD EPYC), summing to 24 min.", "BoltzTraP2, band interpolation and Boltzmann transport (48 atoms, 22 bands, 272 irreducible k-points): 5 s on 4 vCPUs (Intel Xeon).", "Together these used 6.4 vCPU-hours."]}}